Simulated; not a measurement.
{"series": "GaN with 8 X on cation sites and 8 Ti on cation sites, in a cell of 48 formula units, as a film at -2% strain", "what_changes": "the element X", "about": "These values are gathered from the members' own records, and the series may have further members that aren't given here. A pair of members is compared in the methods that have both. The methods disagree on it if two put it in opposite orders, each by more than any stated margin, and it's otherwise too close to tell if one is within that margin. Signs are counted likewise. A percentage is null where the mean size is within the margin. Agreement between methods doesn't show that they're right.", "quantities": [{"quantity": "the wurtzite phase's gap, in eV", "methods_and_checks": ["DFT, from structures that the learned potential PET-MAD proposed. Each semilocal functional has its own relaxations, and any other method is a single point on those of r²SCAN+rVV10. A film is a bulk cell, strained from its own composition's stress-free wurtzite phase. The gap counts a defect's level. The nearest checks against measurements follow. The HSE06 gap, against AlScN, AlBN, AlYN and ZnMgO films: 12% off on 13 values (mark 10%); the changes are 39% off; 7 of 8 go the right way. This missed our marks."], "members": [{"member": "Mg", "r²SCAN+rVV10": 1.74, "r²SCAN": 1.75, "PBEsol": 1.46, "LDA": 1.42, "HSE06": 2.63}, {"member": "Ca", "r²SCAN+rVV10": 1.71, "r²SCAN": 1.72, "PBEsol": 1.44, "LDA": 1.4, "HSE06": 2.57}, {"member": "Zn", "r²SCAN+rVV10": 1.44, "r²SCAN": 1.46, "PBEsol": 1.2, "LDA": 1.14, "HSE06": 2.33}], "agreement": {"margin": 0.03, "all methods": {"on_each_member's_sign": {"agree": 3, "disagree": 0}, "on_each_pair's_order": {"agree": 2, "disagree": 0, "too_close_to_tell": 1}}, "r²SCAN against r²SCAN+rVV10": {"on_each_member's_sign": {"agree": 3, "disagree": 0}, "on_each_pair's_order": {"agree": 2, "disagree": 0, "too_close_to_tell": 1}, "mean_difference": 0.0133, "mean_absolute_difference_as_percent_of_the_mean_size": 0.8, "mean_absolute_difference_in_changes_between_members_as_percent_of_their_mean_size": 3.3}, "PBEsol against r²SCAN+rVV10": {"on_each_member's_sign": {"agree": 3, "disagree": 0}, "on_each_pair's_order": {"agree": 2, "disagree": 0, "too_close_to_tell": 1}, "mean_difference": -0.263, "mean_absolute_difference_as_percent_of_the_mean_size": 16.2, "mean_absolute_difference_in_changes_between_members_as_percent_of_their_mean_size": 13.3}, "LDA against r²SCAN+rVV10": {"on_each_member's_sign": {"agree": 3, "disagree": 0}, "on_each_pair's_order": {"agree": 2, "disagree": 0, "too_close_to_tell": 1}, "mean_difference": -0.31, "mean_absolute_difference_as_percent_of_the_mean_size": 19.0, "mean_absolute_difference_in_changes_between_members_as_percent_of_their_mean_size": 6.7}, "HSE06 against r²SCAN+rVV10": {"on_each_member's_sign": {"agree": 3, "disagree": 0}, "on_each_pair's_order": {"agree": 2, "disagree": 0, "too_close_to_tell": 1}, "mean_difference": 0.88, "mean_absolute_difference_as_percent_of_the_mean_size": 54.0, "mean_absolute_difference_in_changes_between_members_as_percent_of_their_mean_size": 10.0}}}, {"quantity": "the barrier to uniform reversal by the layered hexagonal structure, in meV per formula unit", "methods_and_checks": ["DFT, from structures that the learned potential PET-MAD proposed. Each semilocal functional has its own relaxations, and any other method is a single point on those of r²SCAN+rVV10. A film is a bulk cell, strained from its own composition's stress-free wurtzite phase. A barrier is its top over the starting state, so it leaves out the larger climb from any lower structure on the way. Barriers have no measured values. The nearest checks against measurements follow, for r²SCAN+rVV10. The steepest slope of a uniform reversal's energy against its polarisation, in stress-free cells, against alloy films' coercive fields: 4.0 times as large on 9 values (mark 50%). This missed our marks. In clamped AlScN it's 6 times. Films switch by nuclei and moving walls. That slope's relative changes, against those of coercive fields: the changes are 39% off; 12 of 14 go the right way. This met our marks."], "members": [{"member": "Mg", "r²SCAN+rVV10": 497.4, "r²SCAN": 490.0, "PBEsol": 469.8, "LDA": 490.5, "HSE06": 497.5}, {"member": "Ca", "r²SCAN+rVV10": 477.1, "r²SCAN": 468.0, "PBEsol": 448.0, "LDA": 466.3, "HSE06": 481.1}, {"member": "Zn", "r²SCAN+rVV10": 519.3, "r²SCAN": 507.6, "PBEsol": 489.3, "LDA": 515.3, "HSE06": 519.4}], "agreement": {"margin": 2.0, "all methods": {"on_each_member's_sign": {"agree": 3, "disagree": 0}, "on_each_pair's_order": {"agree": 3, "disagree": 0}}, "r²SCAN against r²SCAN+rVV10": {"on_each_member's_sign": {"agree": 3, "disagree": 0}, "on_each_pair's_order": {"agree": 3, "disagree": 0}, "mean_difference": -9.4, "mean_absolute_difference_as_percent_of_the_mean_size": 1.9, "mean_absolute_difference_in_changes_between_members_as_percent_of_their_mean_size": 10.2}, "PBEsol against r²SCAN+rVV10": {"on_each_member's_sign": {"agree": 3, "disagree": 0}, "on_each_pair's_order": {"agree": 3, "disagree": 0}, "mean_difference": -28.9, "mean_absolute_difference_as_percent_of_the_mean_size": 5.8, "mean_absolute_difference_in_changes_between_members_as_percent_of_their_mean_size": 5.7}, "LDA against r²SCAN+rVV10": {"on_each_member's_sign": {"agree": 3, "disagree": 0}, "on_each_pair's_order": {"agree": 3, "disagree": 0}, "mean_difference": -7.23, "mean_absolute_difference_as_percent_of_the_mean_size": 1.5, "mean_absolute_difference_in_changes_between_members_as_percent_of_their_mean_size": 16.1}, "HSE06 against r²SCAN+rVV10": {"on_each_member's_sign": {"agree": 3, "disagree": 0}, "on_each_pair's_order": {"agree": 3, "disagree": 0}, "mean_difference": 1.4, "mean_absolute_difference_as_percent_of_the_mean_size": 0.3, "mean_absolute_difference_in_changes_between_members_as_percent_of_their_mean_size": 9.2}}}, {"quantity": "the barrier on the lowest free path found, in meV per formula unit", "methods_and_checks": ["DFT, from structures that the learned potential PET-MAD proposed. Each semilocal functional has its own relaxations, and any other method is a single point on those of r²SCAN+rVV10. A film is a bulk cell, strained from its own composition's stress-free wurtzite phase. A barrier is its top over the starting state, so it leaves out the larger climb from any lower structure on the way. On a free path the rows of atoms needn't reverse in step, so its barrier depends on the cell's size. The main method is r²SCAN+rVV10. The other methods have only the saddle that is highest in the main one. Barriers have no measured values. The nearest checks against measurements follow, for r²SCAN+rVV10. The steepest slope of a uniform reversal's energy against its polarisation, in stress-free cells, against alloy films' coercive fields: 4.0 times as large on 9 values (mark 50%). This missed our marks. In clamped AlScN it's 6 times. Films switch by nuclei and moving walls. That slope's relative changes, against those of coercive fields: the changes are 39% off; 12 of 14 go the right way. This met our marks."], "members": [{"member": "Mg", "r²SCAN+rVV10": 103.4, "r²SCAN": 97.6, "PBEsol": 96.1, "LDA": 103.1, "HSE06": 94.4}, {"member": "Ca", "r²SCAN+rVV10": 81.2, "r²SCAN": 77.6, "PBEsol": 74.7, "LDA": 80.0, "HSE06": 76.1}, {"member": "Zn", "r²SCAN+rVV10": 108.8, "r²SCAN": 102.1, "PBEsol": 101.1, "LDA": 108.4, "HSE06": 98.4}], "agreement": {"margin": 2.0, "all methods": {"on_each_member's_sign": {"agree": 3, "disagree": 0}, "on_each_pair's_order": {"agree": 3, "disagree": 0}}, "r²SCAN against r²SCAN+rVV10": {"on_each_member's_sign": {"agree": 3, "disagree": 0}, "on_each_pair's_order": {"agree": 3, "disagree": 0}, "mean_difference": -5.37, "mean_absolute_difference_as_percent_of_the_mean_size": 5.5, "mean_absolute_difference_in_changes_between_members_as_percent_of_their_mean_size": 11.2}, "PBEsol against r²SCAN+rVV10": {"on_each_member's_sign": {"agree": 3, "disagree": 0}, "on_each_pair's_order": {"agree": 3, "disagree": 0}, "mean_difference": -7.17, "mean_absolute_difference_as_percent_of_the_mean_size": 7.3, "mean_absolute_difference_in_changes_between_members_as_percent_of_their_mean_size": 4.3}, "LDA against r²SCAN+rVV10": {"on_each_member's_sign": {"agree": 3, "disagree": 0}, "on_each_pair's_order": {"agree": 3, "disagree": 0}, "mean_difference": -0.633, "mean_absolute_difference_as_percent_of_the_mean_size": 0.6, "mean_absolute_difference_in_changes_between_members_as_percent_of_their_mean_size": 3.3}, "HSE06 against r²SCAN+rVV10": {"on_each_member's_sign": {"agree": 3, "disagree": 0}, "on_each_pair's_order": {"agree": 3, "disagree": 0}, "mean_difference": -8.17, "mean_absolute_difference_as_percent_of_the_mean_size": 8.4, "mean_absolute_difference_in_changes_between_members_as_percent_of_their_mean_size": 19.2}}}, {"quantity": "the polarisation that reverses by the layered hexagonal structure, in μC/cm²", "methods_and_checks": ["DFT, from structures that the learned potential PET-MAD proposed. Each semilocal functional has its own relaxations, and any other method is a single point on those of r²SCAN+rVV10. A film is a bulk cell, strained from its own composition's stress-free wurtzite phase. The nearest checks against measurements follow, for r²SCAN+rVV10. The polarisation, against the remanent one of AlScN, AlBN, AlYN, AlGdN, GaScN and ZnMgO films: 7% off on 15 values (mark 10%); the changes are 37% off; 6 of 6 go the right way. This met our marks."], "members": [{"member": "Mg", "r²SCAN+rVV10": 136.0, "r²SCAN": 135.4, "PBEsol": 135.8, "LDA": 138.6}, {"member": "Ca", "r²SCAN+rVV10": 129.5, "r²SCAN": 128.8, "PBEsol": 129.4, "LDA": 132.0}, {"member": "Zn", "r²SCAN+rVV10": 138.7, "r²SCAN": 137.8, "PBEsol": 138.6, "LDA": 141.6}], "agreement": {"margin": 0.3, "all methods": {"on_each_member's_sign": {"agree": 3, "disagree": 0}, "on_each_pair's_order": {"agree": 3, "disagree": 0}}, "r²SCAN against r²SCAN+rVV10": {"on_each_member's_sign": {"agree": 3, "disagree": 0}, "on_each_pair's_order": {"agree": 3, "disagree": 0}, "mean_difference": -0.733, "mean_absolute_difference_as_percent_of_the_mean_size": 0.5, "mean_absolute_difference_in_changes_between_members_as_percent_of_their_mean_size": 3.3}, "PBEsol against r²SCAN+rVV10": {"on_each_member's_sign": {"agree": 3, "disagree": 0}, "on_each_pair's_order": {"agree": 3, "disagree": 0}, "mean_difference": -0.133, "mean_absolute_difference_as_percent_of_the_mean_size": 0.1, "mean_absolute_difference_in_changes_between_members_as_percent_of_their_mean_size": 1.1}, "LDA against r²SCAN+rVV10": {"on_each_member's_sign": {"agree": 3, "disagree": 0}, "on_each_pair's_order": {"agree": 3, "disagree": 0}, "mean_difference": 2.67, "mean_absolute_difference_as_percent_of_the_mean_size": 2.0, "mean_absolute_difference_in_changes_between_members_as_percent_of_their_mean_size": 4.3}}}]}